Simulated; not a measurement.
{"formula": "BaMgSbF", "space_group": "P4/nmm", "property": "spin–orbit splittings at the band edges", "method": {"name": "r²SCAN with spin–orbit coupling", "program": "dft", "known_error": "In our tests on 11 semiconductors with no atom heavier than tellurium, r²SCAN's split-off energies were typically 5% under the measured ones (in Carrier and Wei, arXiv:cond-mat/0403409), while its gaps are usually too narrow, and its spin splittings have had only one test against measurement (Sakano et al., arXiv:1205.3005)."}, "notes": ["The bands, and so the gap, were made self-consistent with spin–orbit coupling, with no atom moved.", "The crystal has an inversion, which with time reversal keeps every level twofold, so no band's spins are split.", "The remaining notes are on the crystal's structure and ground state.", "The gap in r²SCAN+rVV10 is typically 20 to 30% too narrow, by our tests.", "With spin–orbit coupling a gap in r²SCAN+rVV10 is usually too narrow, so it needn't be nearer the real one than the gap without."], "caution": "Some of these results are doubtful; see the notes after them.", "structure": {"origin_choice": 2, "cell": {"a": 4.596, "c": 9.705}, "sites": [["Ba", "2c", 0.25, 0.25, 0.3616], ["Mg", "2a", 0.75, 0.25, 0], ["Sb", "2c", 0.25, 0.25, 0.8225], ["F", "2b", 0.75, 0.25, 0.5]], "relaxed_in": "r²SCAN+rVV10", "starting_structure": "a calculated one, made by putting other elements into a structure from the Materials Project or the Crystallography Open Database and relaxing it with the learned potential PET-OMat"}, "values": {"r²SCAN_gap_without_the_coupling_eV": 1.57, "r²SCAN_gap_with_the_coupling_eV": 1.37, "valence_top_at": "Γ", "conduction_bottom_at": "Γ", "valence_spin_splitting_meV": 0, "valence_spin_splitting_coefficient_α_eV_Å": 0, "conduction_spin_splitting_meV": 0, "conduction_spin_splitting_coefficient_α_eV_Å": 0}, "ground_state": {"method": "r²SCAN+rVV10", "program": "dft", "energy_above_hull_meV_per_atom": 0, "magnetic_order": "none"}, "notes_on_the_results": {"notes": ["Without the coupling, the valence edge at Γ has three levels within 513 meV. With it, the second pair of levels there lies 262 meV lower than the first, and the third 879 meV lower. The closest fit to one threefold level has a split-off energy of 587 meV. That doesn't count as a value, since levels so far apart may be unrelated, and fit by chance.", "Without the coupling, the conduction edge isn't a threefold level that lies clear of the other bands, so it gets no split-off energy."]}, "run_times": {"this_property": ["r²SCAN single point, 2 runs (8 atoms): 9 s (75 k-points) and 11 s (192 k-points) on 4 vCPUs (AMD EPYC).", "r²SCAN single point with band energies, 2 runs (8 atoms, 75 k-points): 8 s (bands at 3 k-points) and 16 s (bands at 58 k-points) on 4 vCPUs (AMD EPYC).", "r²SCAN+SOC single point with band energies (8 atoms, 75 k-points, with a search for the band edges over many further k-points): 8 s on 16 vCPUs (AMD EPYC).", "Together these used 5.1 vCPU-minutes."]}}